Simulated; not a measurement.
{"formula": "Nb5VRh2", "space_group": "P-4m2", "property": "plasma frequency and Fermi velocity", "method": {"name": "r²SCAN", "program": "The DFT code and BoltzTraP2 26.3.1", "known_error": "In our tests on 28 metals, its plasma frequencies missed the measured ones by 13% in the median and were mostly too high, most of all in the magnets Fe and FeSn, at 1.7 and 2.6 times the measured."}, "notes": ["BoltzTraP2 interpolated the bands from 150 irreducible k-points. The sums over the Fermi surface are at 300 K, without spin–orbit coupling. The plasma frequency is Drude's, unscreened. All electrons are taken to have one mean free path λ, which isn't calculated. Correlations that make electrons heavier are left out.", "These are the figures of the magnetic order that is given, and can change much with that order.", "The remaining notes are on the crystal's structure and ground state.", "r²SCAN can give a metal moments that are too large, or that the real one lacks, and can choose the wrong order."], "caution": "The crystal's structure or ground state is in some doubt; see the notes after the results.", "values": {"plasma_frequency_eV": 3.54, "rms_fermi_velocity_1e5_m_per_s": 3.78, "resistivity_times_mean_free_path_1e-16_ohm_m2": 15.8, "lowest_plasma_frequency_eV": 3.34, "highest_plasma_frequency_eV": 3.64, "resistivity_times_mean_free_path_along_best_axis_1e-16_ohm_m2": 15.4, "resistivity_times_mean_free_path_along_worst_axis_1e-16_ohm_m2": 16.5, "spin_polarisation_of_current_percent": -25}, "structure": {"cell": {"a": 5.104, "c": 5.064}, "sites": [["Nb", "1a", 0, 0, 0], ["Nb", "4k", 0.249, 0.5, 0.2554], ["V", "1d", 0, 0, 0.5], ["Rh", "2g", 0, 0.5, 0.7533]], "relaxed_in": "r²SCAN", "starting_structure": "a calculated one from the Open Quantum Materials Database"}, "ground_state": {"method": "r²SCAN", "program": "dft", "energy_above_hull_meV_per_atom": 29, "magnetic_order": "ferromagnetic", "kind_of_order_is_decided_in_this_method": false}, "notes_on_the_results": {"notes": ["The plasma frequency is 3.64 eV in the ab plane and 3.34 along c, with a root mean square of 3.54.", "The resistivity times λ is 15.4 × 10⁻¹⁶ Ω m² in the ab plane and 16.5 along c, with a harmonic mean of 15.8.", "The mean plasma frequency is 2.17 eV for the majority spin and 2.80 eV for the minority spin, which add in squares. In these sums the two spins have 0.30 and 0.25 states per eV and atom, with root-mean-square velocities of 3.14 and 4.41 × 10⁵ m/s. With one relaxation time, the current's spin polarisation is 25%, in favour of the minority spin.", "The remaining notes are on the crystal's structure and ground state.", "The magnetic order is undecided, since the lowest states are too close to rank with confidence."]}, "run_times": {"this_property": ["r²SCAN single point with band energies, 3 runs (8 atoms, 768 k-points, spin-polarised): from 23 s (bands at 70 k-points) to 41 s (bands at 320 k-points) on 16 vCPUs (AMD EPYC), summing to 87 s.", "BoltzTraP2, band interpolation and Boltzmann transport, 2 runs (8 atoms): 8 s (17 bands, 70 irreducible k-points) and 10 s (16 bands, 150 irreducible k-points) on 4 vCPUs (Intel Xeon).", "Together these used 24 vCPU-minutes."]}}